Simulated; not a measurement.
{"formula": "In2Ga4Sn", "space_group": "Cmmm", "property": "optical response and colour of a metal", "method": {"name": "r²SCAN", "program": "dft", "known_error": "In our tests on 21 metals, its reflectance near 633 nm missed the measured one by 4 percentage points in the median, but by 19 to 28 in copper, TiN and AuAl₂, and in an earlier test by 38 in VN."}, "notes": ["The spectrum is that of independent particles, without local fields or spin–orbit coupling. The free electrons' damping isn't calculated, but taken as 0.1 eV. The transitions between bands are smeared by 0.1 eV, and their lifetimes, which would smooth peaks and dips, are left out.", "A reflectance is a flat surface's at normal incidence, and the colour is that of its mirror reflection in daylight. They and ε are means over polarisations. The film is free-standing and has that mean ε, and the sunlight is AM1.5G. The sphere is far smaller than the wavelength, and a value for a range is a mean over photon energy.", "The lowest plasmon is taken as the first energy at which ε₁ rises through zero with an ε₂ under 2, or under 5 if that zero is sharp. The strongest peak of energy loss can lie far higher. Over 8 eV ε₁ often grazes zero, so the plasmon can be many eV wide, and another zero could have counted. Its energy hasn't been tested against measurement.", "The remaining notes are on the crystal's structure and ground state.", "r²SCAN puts grey tin, the reference for Sn, about 0.1 eV per atom too far below white tin, the metal (against the real difference in Mehl et al., arXiv:2010.07168). So a metal's formation energy can be about 0.1 eV too high for each Sn atom, as our fit to measured intermetallics also finds, with a wide scatter. That changes its energy above the hull only where elemental Sn is a competing phase."], "caution": "The crystal's structure or ground state is in some doubt; see the notes after the results.", "structure": {"cell": {"a": 3.844, "b": 25.647, "c": 3.122}, "sites": [["In", "4i", 0, 0.2014, 0], ["Ga", "4i", 0, 0.0754, 0], ["Ga", "4j", 0, 0.3707, 0.5], ["Sn", "2c", 0.5, 0, 0.5]], "relaxed_in": "r²SCAN", "starting_structure": "a calculated one from the Alexandria database"}, "values": {"unscreened_plasma_energy_of_free_electrons_eV": 8.74, "least_unscreened_plasma_energy_over_polarisations_eV": 7.5, "polarisation_of_plasmon_and_onset": "along c", "lowest_plasmon_eV": 12.59, "interband_onset_eV": null, "reflectance_percent": {"450 nm": 91, "550 nm": 90, "633 nm": 90, "650 nm": 90}, "permittivity_at_633_nm": {"ε1": -50, "ε2": 21}, "interband_ε2": {"0.5 eV": 249, "0.75 eV": 163, "1 eV": 83, "1.25 eV": 50, "1.5 eV": 38, "2 eV": 19, "3 eV": 4.9, "5 eV": 1.2}, "plasmonic_quality_−ε1/ε2_at_633_nm": 2.3, "colour_CIELAB": {"L*": 96, "a*": 0, "b*": -1, "C*": 1}, "sunlight_absorbed_by_an_opaque_piece_percent": 10, "daylight_through_a_10_nm_film_percent": 10, "width_of_hyperbolic_range_eV": 0.0, "absorption_of_a_small_sphere_in_water_um2_per_um3": {"400 to 700 nm": 2.8, "700 to 1350 nm": 0.85}, "mean_interband_ε2_from_800_to_2500_nm": 109}, "ground_state": {"method": "r²SCAN", "program": "dft", "energy_above_hull_meV_per_atom": 131, "magnetic_order": "none"}, "notes_on_the_results": {"notes": ["The free electrons' plasma energy is 8.74 eV (9.0 along a, 7.5 along b and 9.6 along c). The plasmon is given for light polarised along c, where the crystal conducts best. With the transitions between bands, the lowest plasmon lies at 12.59 eV, where that polarisation's ε₁ rises through zero and ε₂, with the free electrons' part, is 0.06.", "For light polarised along c, the ε₂ of the transitions between bands is already over 1 at 0.3 eV, the lowest energy that is looked at, so no onset is given. But it falls under 1 higher up. Counting only energies below 5 eV, it stays there longest from 4.59 eV, and that stretch lasts up to 20 eV, as far as is looked. A clear window, in which it stays under 1 just above the plasmon, is looked for only where the plasmon lies under 5 eV.", "At 633 nm, depending on the polarisation, it reflects 87% along a, 88% along b and 94% along c, a contrast of 8 points by the unrounded values.", "The absorption of a small sphere of it in water has no strong, clear peak between 0.5 and 5 eV, but rises to 42 μm² per μm³ by 5 eV. The sphere's plasmon needs ε₁ near −3.5 and a small ε₂.", "The remaining notes are on the crystal's structure and ground state.", "The crystal's relaxation moved far from the starting structure."]}, "run_times": {"this_property": ["r²SCAN single point with independent-particle optics (7 atoms, 384 k-points, 96-point k-mesh for the optics, 94 bands, k·p interpolation between the k-points): 1.8 min on 4 vCPUs (AMD EPYC)."]}}